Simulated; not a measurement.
{"formula": "Mg2SnTa2O8", "space_group": "C2/c", "property": "band gap", "method": {"name": "HSE06, without phonons or spin–orbit coupling, but for the values that name the coupling", "program": "dft", "known_error": "In our tests on 25 oxides of early transition metals to which it gave 2 to 4 eV, HSE06 missed the measured gap, mostly an edge of absorption, by 0.4 eV on average, and was usually too wide."}, "notes": ["HSE06's band edges were sought on its k-mesh, at points where the ground state's bands lie at or near their edges, and where its own levels pointed to a narrower gap. So a place that symmetry doesn't fix is usually taken from those bands, and is only rough.", "The change that spin–orbit coupling makes to the gap is from HSE06 made self-consistent with it.", "Coordinates of k are in the reciprocal axes of the conventional cell."], "values": {"band_gap_eV": 3.99, "gap_type": "indirect", "valence_top_at": "near k = (1, 0.28, 0)", "conduction_bottom_at": "zone-boundary point k = (0.5, 0.5, −0.5)", "least_direct_gap_eV": 4.12, "least_direct_gap_at": "Γ", "band_gap_with_spin_orbit_eV": 3.91, "least_direct_gap_with_spin_orbit_eV": 4.02}, "structure": {"cell": {"a": 20.743, "b": 5.974, "c": 5.256, "beta": 91.94}, "sites": [["Mg", "8f", 0.2303, 0.1411, 0.2442], ["Sn", "4e", 0, 0.1899, 0.25], ["Ta", "8f", 0.1273, 0.3301, 0.7302], ["O", "8f", 0.0694, 0.1166, 0.6172], ["O", "8f", 0.0852, 0.4151, 0.0371], ["O", "8f", 0.1916, 0.3894, 0.4487], ["O", "8f", 0.1964, 0.1459, 0.8789]], "relaxed_in": "r²SCAN", "starting_structure": "a calculated one from the Materials Project"}, "ground_state": {"method": "r²SCAN", "program": "dft", "energy_above_hull_meV_per_atom": 100, "band_gap_eV": 3.24, "band_gap_with_spin_orbit_eV": 3.15, "magnetic_order": "none"}, "run_times": {"this_property": ["HSE06 single point with band energies, 2 runs (26 atoms): 25 s (20 k-points, bands at 6 k-points) and 31 s (12 k-points, bands at 2 k-points) on 16 vCPUs (AMD EPYC).", "HSE06+SOC single point with band energies (26 atoms, 12 k-points, bands at 2 k-points): 72 s on 32 vCPUs (AMD EPYC).", "Together these used 53 vCPU-minutes."]}}